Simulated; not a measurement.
{"formula": "Ti4O7", "space_group": "P1", "property": "the band gap in LAK, TASK, mTASK or HLE17, semilocal stand-ins for a hybrid", "method": {"name": "a meta-GGA made for gaps, starting from the crystal as relaxed in r²SCAN+U (U = 1.4 eV on Ti)", "program": "VASP 6.6.1", "settings": {"functional": "HLE17"}, "run_in": "HLE17", "in_general": "Each meta-GGA is self-consistent on the ground state's structure and magnetic order, without spin–orbit coupling. In our tests against measured gaps, mean errors for s–p semiconductors and wide-gap insulators were: TASK +0.1 and −0.5 eV, mTASK +0.4 and +0.5, LAK −0.2 and −2.4, HLE17 −0.3 and −1.7, and r²SCAN −0.6 and −2.5. All were low for oxides with empty d shells, and TASK averaged −0.7 in oxides and fluorides. VASP gives the levels, and our own scripts find the band edges. Any check in GPAW calls Libxc through a wrapper of our own for LAK and HLE17, and makes some of its PAW files afresh.", "caveats": ["HLE17's authors scaled its exchange and correlation empirically, partly to match semiconductors' measured band gaps, and this crystal may have been among those used."]}, "structure": {"cell": {"a": 5.651, "b": 6.948, "c": 7.138, "alpha": 63.92, "beta": 71.25, "gamma": 75.47}, "sites": [["Ti", "1a", 0, 0, 0], ["Ti", "1a", 0.0019, 0.9982, 0.5052], ["Ti", "1a", 0.4323, 0.7323, 0.3201], ["Ti", "1a", 0.4498, 0.7482, 0.8139], ["Ti", "1a", 0.5157, 0.2787, 0.6556], ["Ti", "1a", 0.5365, 0.2651, 0.1543], ["Ti", "1a", 0.8978, 0.4734, 0.6713], ["Ti", "1a", 0.9143, 0.467, 0.1715], ["O", "1a", 0.0903, 0.701, 0.4903], ["O", "1a", 0.1259, 0.8873, 0.7602], ["O", "1a", 0.176, 0.2583, 0.7915], ["O", "1a", 0.2561, 0.4642, 0.0498], ["O", "1a", 0.3323, 0.8284, 0.0657], ["O", "1a", 0.3738, 0.0242, 0.3201], ["O", "1a", 0.5115, 0.4273, 0.3369], ["O", "1a", 0.5412, 0.5962, 0.6147], ["O", "1a", 0.6303, 0.9782, 0.6531], ["O", "1a", 0.6876, 0.2038, 0.8976], ["O", "1a", 0.7431, 0.5399, 0.9384], ["O", "1a", 0.802, 0.7434, 0.1792], ["O", "1a", 0.8828, 0.1532, 0.2176], ["O", "1a", 0.9146, 0.3208, 0.4752]], "relaxed_in": "r²SCAN+U (U = 1.4 eV on Ti)", "starting_structure": "a measured one from the Crystallography Open Database"}, "values": {"band_gap_in_HLE17_in_eV": 0.42, "excess_of_the_least_direct_gap_over_the_band_gap_in_HLE17_in_eV": 0.02}, "notes_on_the_results": {"notes": ["Band gap in HLE17, by VASP, on the structure and in the magnetic order that r²SCAN+U gave: 0.42 eV, indirect. The least direct gap is 0.44 eV. That is in the zone of the magnetic cell, which is twice as large as the crystal's primitive cell and folds its bands. It has no U, but was started by a run in r²SCAN with one, in the ground state's filling of the d orbitals, and kept that filling.", "Band gap in r²SCAN+U itself, by our DFT code in the ground state: 0.64 eV, indirect.", "Moments within atomic spheres in HLE17: Ti 0.03 to 0.64 μB (r²SCAN+U has 0.03 to 0.61)."]}, "run_times": {"this_calculation": ["VASP, HLE17 ground state and band-edge search, including its r²SCAN+U start (44 atoms, 48 k-points, spin-polarised): 9.7 h on 16 vCPUs (AMD EPYC)."]}}